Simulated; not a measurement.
{"property": "capture of carriers at a defect's level", "host": "wurtzite ZnO", "formula": "ZnO", "space_group": "P6_3mc", "defect": "a vacancy of O next to a vacancy of O", "symbol": "v_O–v_O", "level": "(+3/+2)", "series": ["Capture at the levels of v_O–v_O in wurtzite ZnO", "Capture at the (+3/+2) level of v_O in wurtzite ZnO, alone and with a neighbouring defect"], "method": "Every value is calculated by DFT, and not measured, in our plane-wave PAW DFT code. Each is under its method's name: the screened hybrid HSE06; DD-r²SCAN, which is r²SCAN with a share of 1/ε∞ = 0.229 of unscreened exact exchange; the middle-range hybrid HISS; or plain r²SCAN, whose gap is too narrow. The cell has 140 sites, on r²SCAN's lattice, with one mean-value k-point and smooth cutoffs centred on 510 eV (HSE06 and HISS) and 540 eV (DD-r²SCAN and r²SCAN). Each charge's start came from a search of many sites, shapes and spins in r²SCAN and HSE06, on an earlier build. HSE06 relaxed those starts. To find two states that a downhill path joins, one charge's structure is then given the other charge and relaxed. Each method relaxed both states at those spins, and followed each along the line through the minima, with closed shells kept unpolarised. Lower electronic states were searched for at both minima's structures, and not at the other points. The points take a looser SCF tolerance than the default, which moved a test's energy by under 0.2 meV. Where the carrier leaves its orbital on the defect, the difference of the two curves is extended as a straight line. Levels have Kumagai and Oba's correction (Phys. Rev. B 89, 195205), and count from that method's own band edges. The ions beyond the cell are added, as a second vibration that a point charge displaces, to the relaxation energies, Huang–Rhys factors, light, barriers and cross-sections. Cross-sections follow Alkauskas, Yan and Van de Walle (Phys. Rev. B 90, 075202), on each method's anharmonic curves. All take HSE06's electron–phonon coupling with the bands within 26 meV of the edge, uncorrected for the cell's charge, and a point charge's Sommerfeld factor at HSE06's harmonic mean mass. That analysis is by our own code. There is no spin–orbit coupling, dispersion term, vibrational entropy or narrowing of the gap by vibrations.", "lab_check": {"result": "This kind missed most of the marks that were set before it was compared with measurements. Only its levels passed. The figures are HSE06's, mostly for Si, Ge and GaN, and no gate oxide or silicon nitride was checked.", "levels": "Passed in HSE06 and DD-r²SCAN, and missed in the other two. 55 of 57 were found, and missed by 0.13 eV on average (10% of the gap), and by up to 0.67. DD-r²SCAN's missed by 0.13, HISS's by 0.18 and r²SCAN's by 0.28. Differences within a host missed by 0.14 eV, which is 90% of their mean size, though those over 0.2 eV had the right sign in 93% of pairs. The only three in oxides (Ga₂O₃ and ZnO) were all about 0.4 eV too shallow (34 to 71% of their depth). HSE06's gaps of GaN and AlN are 8% too narrow, and the other hybrids' 5 to 16% too wide. Oxides' gaps may be further off.", "relaxation_energies": "Missed. 20 were too large by 0.17 eV on average (53% of the measured mean), as an offset and not a factor, and the other hybrids' were larger still. In GaN about 0.07 eV of that comes from how the measured ones are defined. Changes within a host were good to 28%, and those over 0.1 eV had the right sign in 96% of pairs. Ten phonon energies were 37% too low, largely as they leave out the ions beyond the cell.", "light": "Missed. All 16 energies were too low, by 0.45 eV on average (17%; DD-r²SCAN's missed by 12% and HISS's by 11%) and by up to 1.3 in ZnO, though changes over 0.2 eV within a host all had the right sign. Ten widths in GaN were within 11% on average, but their order was unreliable.", "cross_sections": "Missed badly. 30 of 44 got a value. The 16 that release under three times their relaxation energy were off by a median factor of 10, and by up to 10⁵. The other 14 were off by a median factor of about 6,000, and by up to 10¹⁰ or more, nearly all too low, as were all 7 at attractive centres.", "barriers": "Missed. The cross-sections' own had a value for only 11, which missed by 0.02 eV on average, or as much as their size. Of the 16 classical barriers on the curves, 8 were under 0.1 eV, and the rest were 0.12 to 2.3 eV. So a high barrier or a small cross-section here doesn't show that the real capture is slow."}, "known_error": "A random sample, of 69 levels of 25 defects, was repeated in HSE06 in a cell about twice as large, at one k-point. In gaps over 2 eV the levels moved by 0.3% of the gap on average, the relaxation energies by 1.5% of their mean and the barriers by 5% of theirs. In narrower gaps those were 1.3%, 7% and 27%, the last mostly in a few cases. Cross-sections typically moved under twofold, but at worst by over 10⁵ (in Ge). By the later, fuller set of those repeats, about one in nine distances between the minima, and one in seven Huang–Rhys factors, moved by 10% or more. Searching 26 crossings in all coordinates changed their barriers by about 20% of their mean, and lowered 5 by over 0.1 eV. In a small cell, VASP's HSE06 repeated 172 sums of the two relaxation energies to 0.3% of their mean in the wider gaps, and to 0.5% in the narrower. In one more it ended in another electronic state, and was 55% higher. A barrier that rests on an extended curve is rough. Searching 61 defects again, with three times the random moves, found a lower state at 7 of their 183 stable charges (4%).", "definitions": "Q is the mass-weighted distance along the straight line from the higher charge's minimum (x = 0) to the lower's (x = 1). A charge's relaxation energy is its energy at the other's structure above its own minimum. Its phonon energy is from the cell's curvature along Q about that minimum, and its Huang–Rhys factor counts the phonons in its relaxation. A barrier on the curves is the least classical energy at which the two states meet, with the carrier at its band's edge. Tunnelling or a crossing off the line can make a real activation energy far lower, and a repulsive centre's field adds to it. Marcus's is (released − λ)²/4λ, for the mean relaxation energy λ, where the two are within twofold. A capture is inverted if it releases more than the final charge's relaxation energy. Light's energies are vertical ones, between the level and that band's edge. They're given where they lie in the gap and both charges keep the carrier on the defect, and don't show that it glows. A width is at half height, for a Gaussian. It takes one vibration along the line for all those in the cell, and so is narrower than they would give wherever soft and stiff ones both take part. A cross-section is for direct capture by many phonons alone, into one final structure, and is the coefficient over √(3kT/m), with the density-of-states mass. It leaves out capture through excited or hydrogen-like states, other vibrations, Auger capture and light, so a real one can be far larger. The carrier is taken to be in its band, though many oxides trap holes by themselves. A host's atom between the sites, with an empty site beside it, has sometimes just swung aside by about 1 Å, with its bonds whole. A small v is a vacancy.", "notes_with_values_in_HSE06_unless_they_name_another_method": ["Some of these results are doubtful; see the notes after them."], "band_gap_eV": {"HSE06": 2.54, "DD-r²SCAN": 3.35, "HISS": 3.46, "r²SCAN": 1.26}, "level_above_valence_band_eV": {"HSE06": 0.4, "DD-r²SCAN": 0.97, "HISS": 1.05, "r²SCAN": -0.49}, "distance_between_the_minima_u½Å": {"HSE06": 5.73, "DD-r²SCAN": 6.2, "HISS": 6.07, "r²SCAN": 5.67}, "longest_move_of_an_atom_Å": {"HSE06": 0.43, "DD-r²SCAN": 0.47, "HISS": 0.45, "r²SCAN": 0.42}, "part_of_each_relaxation_energy_from_ions_beyond_the_cell_eV": 0.21, "states": [{"charge": 3, "net_spin_μB": 1, "structure_in_HSE06": "A 4-fold site of O is empty. A 4-fold site of O is empty. The two empty sites are 3.24 Å apart.", "relaxation_is_a_rough_one_from_an_extended_curve_in": "r²SCAN", "relaxation_energy_eV": {"HSE06": 0.99, "DD-r²SCAN": 1.12, "HISS": 1.22, "r²SCAN": 0.67}, "phonon_energy_meV": {"HSE06": 13, "DD-r²SCAN": 13, "HISS": 14, "r²SCAN": 11}, "Huang_Rhys_factor": {"HSE06": 63.0, "DD-r²SCAN": 74.0, "HISS": 77.0, "r²SCAN": 46.0}}, {"charge": 2, "net_spin_μB": 0, "structure_in_HSE06": "A 4-fold site of O is empty. A 4-fold site of O is empty. The two empty sites are 3.24 Å apart. Of the host's other atoms, these have drawn together: Zn–Zn from 3.24 to 2.69 Å.", "relaxation_energy_eV": {"HSE06": 1.07, "DD-r²SCAN": 1.12, "HISS": 1.19, "r²SCAN": 0.95}, "phonon_energy_meV": {"HSE06": 19, "DD-r²SCAN": 18, "HISS": 19, "r²SCAN": 18}, "Huang_Rhys_factor": {"HSE06": 49.0, "DD-r²SCAN": 53.0, "HISS": 55.0, "r²SCAN": 44.0}}], "electron_capture": {"reaction": "v_O–v_O(+3) + e⁻ → v_O–v_O(+2)", "centre": "attractive", "energy_released_eV": {"HSE06": 2.14, "DD-r²SCAN": 2.38, "HISS": 2.41, "r²SCAN": 1.75}, "barrier_rests_on_an_extended_curve_in": "HSE06, DD-r²SCAN and HISS", "barrier_on_the_curves_eV": {"HSE06": "0.3 to 0.5, by where the extension begins", "DD-r²SCAN": "0.4 to 0.7, by where the extension begins", "HISS": "0.4 to 0.6, by where the extension begins"}, "Marcus's_barrier_eV": {"HSE06": 0.3, "DD-r²SCAN": 0.35, "HISS": 0.3, "r²SCAN": 0.27}, "emitted_light_eV": {"HSE06": 1.07, "DD-r²SCAN": 1.26, "HISS": 1.22, "r²SCAN": 0.8}, "its_width_at_0_K_eV": {"HSE06": 0.36, "DD-r²SCAN": 0.35, "HISS": 0.36, "r²SCAN": 0.35}, "doubts_on_the_cross_section": "An attractive centre often captures much faster through its hydrogen-like states.", "direct_multiphonon_cross_section_at_300_K_cm²": {"r²SCAN": 1.6e-14}, "in_HSE06": {"coupling_eV_per_u½Å": 0.095, "coupling_taken_at": "v_O–v_O(+2)", "Sommerfeld_factor_at_300_K": 27.0}}, "hole_capture": {"reaction": "v_O–v_O(+2) + h⁺ → v_O–v_O(+3)", "centre": "repulsive", "energy_released_eV": {"HSE06": 0.4, "DD-r²SCAN": 0.97, "HISS": 1.05, "r²SCAN": -0.49}, "barrier_on_the_curves_eV": {"DD-r²SCAN": 0.01, "HISS": 0.01}, "Marcus's_barrier_eV": {"HSE06": 0.09, "DD-r²SCAN": 0.0, "HISS": 0.01, "r²SCAN": 0.52}, "absorbed_light_that_frees_the_carrier_eV": {"HSE06": 1.48, "DD-r²SCAN": 2.09, "HISS": 2.24, "r²SCAN": 0.46}, "doubts_on_the_cross_section": "With the coupling at v_O–v_O(+2) instead, HSE06 gives 2.7e-22 cm². A point charge overstates the repulsion of so heavy or weakly screened a carrier.", "direct_multiphonon_cross_section_at_300_K_cm²": {"HSE06": 2.6e-23, "DD-r²SCAN": 1.4e-21, "HISS": 1.2e-21, "r²SCAN": "under 1e-24"}, "its_range_among_the_hybrids_in_decades": 1.7, "in_HSE06": {"coupling_eV_per_u½Å": 0.0015, "coupling_taken_at": "v_O–v_O(+3)", "Sommerfeld_factor_at_300_K": 7.1e-06, "coefficient_at_300_K_cm³_per_s": 2.3e-16, "cross_section_cm²": {"150 K": "under 1e-24", "450 K": 3.5e-22}, "its_activation_energy_near_300_K_eV": 0.19}}, "agreement_between_methods": {"the_level_lies": {"in the gap's lower half": "HSE06, DD-r²SCAN and HISS", "outside the gap": "r²SCAN"}, "the_electron's_capture_is": {"inverted": "HSE06, DD-r²SCAN, HISS and r²SCAN"}, "the_hole's_capture_is": {"not inverted": "HSE06, DD-r²SCAN, HISS and r²SCAN"}, "range_of_λ_among_the_hybrids_as_percent_of_its_mean": 16}, "atoms_in_HSE06": {"orbital_that_takes_the_carrier": "By Löwdin's projections at x = 0.5 and one k-point, which can make like atoms differ, it has 28% on Zn1 (mostly s), 11% on Zn2 (mostly s), 9% on Zn4 (mostly s), 7% on Zn3 (mostly s), 5% on O1 (mostly p) and 5% on O2 (mostly p), and 7% on the half of the atoms that is furthest from the defect.", "bonds_and_near_distances_that_change_most_Å_from_+3_to_+2": ["Zn4–Zn2 3.597 → 2.948", "Zn1–Zn4 3.358 → 2.786", "Zn4–Zn3 3.623 → 3.090", "Zn1–Zn3 3.007 → 2.686", "Zn2–O7 1.919 → 1.991", "O5–Zn4 1.914 → 1.982", "Zn4–O3 1.901 → 1.970", "Zn2–O4 1.902 → 1.968", "Zn2–O6 1.910 → 1.976"], "shortest_distances_between_a_vacancy's_neighbours_Å": ["Zn–Zn 3.01 → 2.69 (3.24 in the perfect crystal)", "Zn–Zn 3.36 → 2.79 (3.21 in the perfect crystal)", "Zn–Zn 3.34 → 2.81 (3.24 in the perfect crystal)", "Zn–Zn 3.60 → 2.95 (3.21 in the perfect crystal)", "Zn–Zn 3.62 → 3.09 (3.21 in the perfect crystal)", "Zn–Zn 3.61 → 3.12 (3.24 in the perfect crystal)"], "columns": "atom | place at x = 0, in Å from the defect's middle | move to x = 1, in Å | moments at x = 0 and 1, in μB | Bader charges likewise", "nearest_atoms": ["Zn1 | 0.45 -1.08 0.71 | 0.15 0.15 -0.10 | 0.33 0.00 | 0.82 0.66", "Zn2 | 1.61 2.05 0.71 | -0.01 -0.35 -0.12 | 0.10 0.00 | 1.20 1.07", "Zn3 | 3.46 -1.06 0.70 | -0.17 0.14 -0.09 | 0.09 0.00 | 1.19 1.12", "Zn4 | 1.62 0.00 -2.24 | -0.02 0.00 0.43 | 0.08 0.00 | 1.22 1.06", "Zn5 | -1.63 2.29 0.78 | 0.01 0.01 -0.01 | 0.01 0.00 | 1.26 1.25", "Zn6 | -3.60 -1.15 0.76 | -0.01 0.00 0.01 | 0.00 0.00 | 1.26 1.26", "Zn7 | -1.65 0.01 -2.51 | 0.02 -0.01 -0.01 | 0.01 0.00 | 1.27 1.27", "O1 | 0.03 -0.91 2.55 | 0.01 0.00 -0.07 | 0.06 0.00 | -1.28 -1.29", "O2 | 0.03 -2.77 -0.02 | 0.01 0.07 0.03 | 0.05 0.00 | -1.28 -1.30", "O3 | 3.24 -0.94 -2.58 | -0.04 0.03 0.04 | 0.01 0.00 | -1.29 -1.30", "O4 | 3.22 2.77 -0.01 | -0.04 -0.04 0.01 | 0.01 0.00 | -1.29 -1.30", "O5 | 0.00 -0.95 -2.61 | 0.03 0.02 0.01 | 0.03 0.00 | -1.29 -1.29", "O6 | 1.61 1.86 2.62 | 0.00 -0.02 -0.05 | 0.02 0.00 | -1.29 -1.29", "O7 | 0.01 2.80 -0.02 | 0.03 -0.03 0.01 | 0.02 0.00 | -1.29 -1.29"]}, "curves_in_HSE06": {"columns": "x | Q in u½Å | the cell's energy in eV above its own minimum, of v_O–v_O(+3) | of v_O–v_O(+2). Brackets mark a point that the curve leaves out, as one charge's electrons are changing their state there or before it, and a dash one that wasn't obtained.", "points": ["-2.15 | -12.33 | 2.756 | –", "-1.61 | -9.23 | 1.427 | (3.094)", "-1.01 | -5.77 | 0.572 | (2.158)", "-0.45 | -2.56 | 0.122 | 1.442", "0.00 | 0.00 | 0.000 | 0.863", "0.25 | 1.43 | 0.043 | 0.550", "0.50 | 2.86 | 0.179 | 0.276", "0.75 | 4.30 | 0.420 | 0.077", "1.00 | 5.73 | 0.777 | 0.000", "1.35 | 7.71 | (1.426) | 0.197", "1.59 | 9.10 | – | 0.643", "1.83 | 10.47 | – | 1.453", "2.05 | 11.73 | – | 2.669"]}, "host_crystal": {"primitive_cell_Å": ["3.2354 0.0000 0.0000", "-1.6177 2.8020 0.0000", "0.0000 0.0000 5.2115"], "supercell_matrix": [[2, 4, -1], [1, -3, -1], [-4, -3, -1]], "nearest_image_Å": 12.4, "means_over_directions_in_r²SCAN": {"optical_permittivity": 4.36, "static_permittivity": 9.08, "mean_longitudinal_optical_phonon_meV": 70}, "masses_of_one_band_and_valley_in_HSE06": {"electron": {"density_of_states": 0.25, "harmonic_mean": 0.25}, "hole": {"density_of_states": 1.7, "harmonic_mean": 0.7}}}, "notes_on_the_results": {"notes_with_values_in_HSE06_unless_they_name_another_method": ["v_O–v_O(+3) is never the lowest charge (a negative U), by at least 0.33 eV: +4 and +2 are equal at 0.75 eV from the valence band's edge.", "In the search for starts this pair at +3 lay above its separated parts at every Fermi level, so there it isn't bound, and would last only while they can't move.", "When the lowest v_O–v_O(+3) was given an electron, it relaxed to a state 0.09 eV above the lowest v_O–v_O(+2).", "In r²SCAN the level lies outside the gap, so one of the two charges would give up its carrier to a band."]}, "run_times": ["HSE06 relaxation and search for lower electronic states in our DFT code, 4 runs (138 atoms): 17 to 21 s each on one H200.", "HSE06 in our DFT code: both charges' relaxations, the points of both curves, and the searches for lower electronic states (138 atoms): 142 s on one H100.", "HSE06 relaxation of the perfect supercell, and band edges in the primitive cell, in our DFT code (140 atoms): 13 s on one H200.", "HSE06 electron–phonon couplings with the band edges in our DFT code (138 atoms): 85 s on one H200.", "DD-r²SCAN in our DFT code: both charges' relaxations, the points of both curves, and the searches for lower electronic states (138 atoms): 148 s on one H200.", "DD-r²SCAN relaxation of the perfect supercell, and band edges in the primitive cell, in our DFT code (140 atoms): 17 s on one H200.", "HISS in our DFT code: both charges' relaxations, the points of both curves, and the searches for lower electronic states (138 atoms): 147 s on one H200.", "HISS relaxation of the perfect supercell, and band edges in the primitive cell, in our DFT code (140 atoms): 26 s on one H200.", "r²SCAN in our DFT code: both charges' relaxations, the points of both curves, and the searches for lower electronic states (138 atoms): 428 s on 32 vCPUs (AMD EPYC).", "r²SCAN relaxation of the perfect supercell, and band edges in the primitive cell, in our DFT code (140 atoms): 12 s on 32 vCPUs (AMD EPYC)."]}